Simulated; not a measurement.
{"material": "amorphous Ge₃₁Te₅₀Se₁₉", "nominal_atomic_percent": {"Ge": 31.0, "Se": 19.0, "Te": 50.0}, "how_its_cells_were_made": "A learned potential (a NEP) cooled 6 melts of about 100 atoms (starting temperature 1200 K) at 0.7 K/ps, under 0.3 GPa, and another, PET-MAD, annealed them. VASP, in r²SCAN+rVV10 without spin, then relaxed each glass's atoms and volume at 0 K. The melts were cooled under a load, which was chosen to bring six trial glasses near their measured densities. So fast a quench leaves more disorder than a real glass has, and the composition may really crystallise or unmix.", "cell": "Number 2 of 6. One cell's values scatter about the glass's.", "atoms_in_the_cell": {"Ge": 31, "Se": 19, "Te": 50}, "structure": {"method": "A learned potential's quench, last relaxed in r²SCAN+rVV10 by our DFT code.", "cubic_cell_side_angstrom": 15.001, "positions_angstrom": {"Ge": [[2.24, 7.54, 3.98], [11.52, 1.57, 5.32], [5.11, 4.18, 14.76], [3.43, 1.06, 1.11], [4.39, 5.13, 5.55], [11.2, 5.2, 4.69], [3.88, 0.3, 9.74], [0.36, 10.48, 2.99], [9.12, 0.86, 5.05], [3.68, 1.56, 3.53], [12.49, 11.61, 3.34], [6.44, 5.52, 11.57], [11.38, 13.74, 13.65], [0.02, 14.44, 13.92], [1.87, 1.96, 6.84], [10.28, 2.69, 2.24], [8.11, 7.43, 4.64], [10.08, 13.45, 9.7], [11.06, 10.56, 10.55], [9.5, 12.17, 4.14], [12.8, 8.17, 4.85], [8.99, 7.8, 10.1], [12.09, 7.11, 12.13], [11.69, 6.11, 0.84], [5.23, 8.3, 6.93], [5.61, 1.14, 6.59], [13.76, 13.65, 10.37], [7.73, 6.84, 0.07], [0.81, 5.95, 7.26], [2.04, 8.7, 10.27], [4.27, 11.65, 9.94]], "Se": [[11.59, 14.6, 11.45], [5.8, 14.71, 8.47], [9.8, 9.44, 8.64], [14.6, 12.54, 3.93], [9.09, 14.09, 14.25], [4.5, 5.59, 12.93], [3.72, 9.91, 11.48], [4.55, 7.76, 4.5], [3.63, 13.51, 11.29], [4.05, 2.87, 7.22], [11.18, 10.71, 5.1], [4.95, 3.56, 3.64], [13.32, 6.84, 14.22], [13.31, 9.81, 1.96], [10.47, 7.22, 5.72], [10.97, 13.27, 2.58], [9.31, 4.46, 3.52], [0.83, 9.19, 4.96], [12.36, 2.0, 3.14]], "Te": [[1.94, 7.62, 1.39], [1.27, 7.54, 12.51], [13.15, 14.77, 6.23], [6.84, 11.47, 9.47], [6.92, 6.13, 6.73], [10.06, 1.06, 8.73], [1.21, 1.42, 4.38], [5.08, 14.63, 4.58], [9.8, 7.84, 1.35], [11.12, 3.69, 14.98], [11.74, 4.71, 11.03], [7.22, 10.7, 12.86], [8.77, 11.67, 0.03], [7.76, 13.36, 11.32], [13.48, 7.07, 7.3], [3.12, 11.16, 7.67], [0.46, 3.58, 8.34], [0.67, 10.5, 8.87], [12.87, 0.23, 0.14], [8.7, 13.57, 6.17], [14.48, 3.58, 12.85], [6.16, 8.85, 14.7], [2.69, 3.35, 0.16], [13.21, 5.87, 3.02], [8.4, 5.04, 13.23], [7.48, 10.83, 3.17], [2.33, 10.34, 1.32], [13.25, 8.98, 10.74], [6.53, 3.38, 10.06], [12.67, 11.86, 8.65], [8.37, 0.93, 2.54], [6.09, 5.68, 1.69], [11.98, 11.29, 13.97], [12.04, 3.75, 6.64], [1.16, 5.08, 11.13], [4.11, 2.46, 11.16], [6.41, 7.89, 10.46], [1.53, 14.28, 1.11], [7.54, 9.83, 5.79], [9.85, 8.37, 12.53], [0.55, 1.13, 11.93], [6.9, 2.35, 14.2], [3.02, 6.79, 8.56], [9.58, 5.36, 9.34], [1.43, 5.2, 4.81], [7.73, 2.58, 6.42], [12.84, 0.99, 8.68], [5.34, 0.02, 14.8], [1.72, 14.85, 8.3], [14.49, 12.01, 12.82]]}}, "density": {"method": "The volume that VASP's r²SCAN+rVV10 gave after the learned potential's quench.", "known_error": "It was about 4% under the measured density in 32 chalcogenide glasses and films.", "g_per_cm3": 4.98}, "thermal_conductivity": {"method": "Calculated by the harmonic theory of Allen and Feldman, in r²SCAN+rVV10 without spin, by our plane-wave PAW DFT code. That relaxed the cell's atoms again at its volume, to 0.003 eV/Å, and found its force constants by perturbation theory, at 300 eV and Γ. They were interpolated to 4×4×4 wavevectors, with the long-ranged forces of the Born charges. A mode's diffusivity sums its couplings to the others by the heat flux, and we gave that sum's delta function a Gaussian's standard deviation of 0.31 meV, which is four spacings of the lower half of the modes. The modes have Bose–Einstein statistics, and the structure is frozen at every temperature. Anharmonicity, the long free paths of sound waves, any electrons' heat and a film's interfaces are left out.", "known_error": "It usually reads low, and it failed its check on changes. For about 35 chalcogenide glasses and films at room temperature, it gave a median of about 0.75 of the measured value, and 0.6 to 1.15 for eight in ten. Most bulk selenides read about 0.7, as did Ge₂Sb₂Te₅, the best-measured film, while one laboratory's films and two Te-rich glasses mostly read high. It followed the changes among bulk Ge–Ga–Se glasses, but among like tellurides it did worse than assuming none. Other temperatures are unchecked, and many such glasses soften or crystallise below 600 K.", "at_300_k_w_per_m_k": 0.124, "along_x_y_and_z_at_300_k_w_per_m_k": [0.129, 0.128, 0.116], "by_temperature_w_per_m_k": {"100 K": 0.116, "150 K": 0.121, "200 K": 0.123, "250 K": 0.124, "300 K": 0.124, "400 K": 0.125, "500 K": 0.125, "600 K": 0.125}}, "dielectric_response": {"method": "Perturbation theory in r²SCAN+rVV10 by our DFT code, on one shifted k-point, with the ions' part from the harmonic modes at Γ. One soft mode can dominate that part in a cell.", "known_error": "These weren't checked against measurements, and defect levels in a quenched cell's gap can inflate them. In 99 chalcogenide cells the electronic constant was a median 6% above that of a method in VASP, and the static one 9%. In this cell, the program warned that the k-points may be too few for this response.", "electronic_dielectric_constant": 11.9, "static_dielectric_constant": 19.8, "mean_born_charges_e": {"Ge": 2.27, "Se": -1.61, "Te": -0.79}}, "run_times": ["r²SCAN+rVV10 relaxation, perturbation theory with a field and Allen–Feldman sums in our DFT code (100 atoms): 2,896 s on 16 vCPUs (AMD EPYC)."]}